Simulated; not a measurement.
{"formula": "LaYAgAu", "space_group": "F-43m", "property": "Bader charges", "method": {"name": "r²SCAN, with Bader's analysis of the density", "program": "our DFT code", "known_error": "In our tests on over 100 crystals, our DFT code's and VASP's mean charges of an element differed by 0.01 e in the median, and by about 0.3 e at most, in perchlorates, where our DFT code's match a calculation with all the electrons."}, "notes": ["A Bader charge is not an oxidation state: in a salt it's usually smaller, and in an alloy it also counts how the atoms share the space.", "Our own script averages the atoms' charges, and gives any maximum of the density on a bond between two like atoms of a non-metal or metalloid to those atoms.", "Electrons between the atoms, as in an electride, count as an atom's unless the density has a maximum there.", "The values leave out spin–orbit coupling."], "structure": {"cell": {"a": 7.407}, "sites": [["La", "4a", 0, 0, 0], ["Y", "4b", 0.5, 0.5, 0.5], ["Ag", "4c", 0.25, 0.25, 0.25], ["Au", "4d", 0.75, 0.75, 0.75]], "relaxed_in": "r²SCAN", "starting_structure": "a calculated one from the Open Quantum Materials Database"}, "values": {"mean_charges_e": {"La": 1.43, "Y": 1.64, "Ag": -1.26, "Au": -1.8}, "mean_basin_volumes_Å3": {"La": 22.6, "Y": 17.5, "Ag": 28.6, "Au": 32.9}}, "ground_state": {"method": "r²SCAN", "program": "our DFT code", "energy_above_hull_meV_per_atom": 51, "magnetic_order": "none"}, "run_times": {"this_property": ["Our DFT code, r²SCAN single point with Bader charges (4 atoms, 13×13×13 k-mesh): 21 s on 4 vCPUs (Intel Xeon)."]}}